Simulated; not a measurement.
{"formula": "C4H16B10", "space_group": "C2/c", "property": "electric field gradients and quadrupole couplings", "method": {"name": "r²SCAN+rVV10", "program": "dft", "known_error": "In our tests on 74 crystals, 83 quadrupole couplings of various elements lay typically 10% from the measured ones, and within 25% four times in five, though small ones can be far off."}, "notes": ["The gradients are for atoms at rest. Vzz is the tensor's principal value of largest size. A coupling is the size of eQVzz/h, for the isotope's tabulated quadrupole moment Q (Stone, IAEA, INDC(NDS)-0833, 2021). A site's number counts its element's sites in the structure's order.", "Our tests had no ²H. Where water or a CH₃, NH₃ or NH₄ group turns, a measured coupling is an average, and can be far smaller.", "The remaining notes are on the crystal's structure and ground state.", "In a crystal of molecules, the gap in r²SCAN+rVV10 was typically 35 to 45% narrower than by G₀W₀ in our tests."], "caution": "Some of these results are doubtful; see the notes after them.", "structure": {"cell": {"a": 14.473, "b": 6.728, "c": 11.276, "beta": 113.63}, "sites": [["C", "8f", 0.0006, 0.0265, 0.3215], ["C", "8f", 0.2, 0.0691, 0.85], ["H", "8f", 0.0009, 0.1182, 0.8635], ["H", "8f", 0.0012, 0.4225, 0.8877], ["H", "8f", 0.1097, 0.193, 0.0886], ["H", "8f", 0.1134, 0.1934, 0.5236], ["H", "8f", 0.1867, 0.4381, 0.3443], ["H", "8f", 0.2025, 0.1531, 0.7685], ["H", "8f", 0.1931, 0.176, 0.9188], ["H", "8f", 0.2272, 0.4949, 0.6028], ["B", "8f", 0.0007, 0.4306, 0.3289], ["B", "8f", 0.0659, 0.2177, 0.1565], ["B", "8f", 0.0681, 0.2176, 0.4108], ["B", "8f", 0.1093, 0.3494, 0.305], ["B", "8f", 0.1116, 0.0854, 0.3059]], "relaxed_in": "r²SCAN+rVV10", "starting_structure": "a measured one from the Crystallography Open Database"}, "values": {"sites": {"C1": {"Vzz_1e21_V_per_m2": 2.07, "asymmetry": 0.86}, "C2": {"Vzz_1e21_V_per_m2": -0.54, "asymmetry": 0.04}, "H1": {"Vzz_1e21_V_per_m2": 2.77, "asymmetry": 0.03, "isotope": "2H", "quadrupole_coupling_size_MHz": 0.192, "highest_NQR_line_MHz": 0.145}, "H2": {"Vzz_1e21_V_per_m2": 2.07, "asymmetry": 0.01, "isotope": "2H", "quadrupole_coupling_size_MHz": 0.143, "highest_NQR_line_MHz": 0.108}, "H3": {"Vzz_1e21_V_per_m2": 2.04, "asymmetry": 0.02, "isotope": "2H", "quadrupole_coupling_size_MHz": 0.141, "highest_NQR_line_MHz": 0.106}, "H4": {"Vzz_1e21_V_per_m2": 2.03, "asymmetry": 0.03, "isotope": "2H", "quadrupole_coupling_size_MHz": 0.14, "highest_NQR_line_MHz": 0.106}, "H5": {"Vzz_1e21_V_per_m2": 2.03, "asymmetry": 0.01, "isotope": "2H", "quadrupole_coupling_size_MHz": 0.14, "highest_NQR_line_MHz": 0.105}, "H6": {"Vzz_1e21_V_per_m2": 2.84, "asymmetry": 0.01, "isotope": "2H", "quadrupole_coupling_size_MHz": 0.196, "highest_NQR_line_MHz": 0.147}, "H7": {"Vzz_1e21_V_per_m2": 2.84, "asymmetry": 0.01, "isotope": "2H", "quadrupole_coupling_size_MHz": 0.196, "highest_NQR_line_MHz": 0.148}, "H8": {"Vzz_1e21_V_per_m2": 2.84, "asymmetry": 0.0, "isotope": "2H", "quadrupole_coupling_size_MHz": 0.196, "highest_NQR_line_MHz": 0.148}, "B1": {"Vzz_1e21_V_per_m2": -1.14, "asymmetry": 0.12, "Vzz_axis": "towards a neighbouring H", "isotope": "11B", "quadrupole_coupling_size_MHz": 1.12, "highest_NQR_line_MHz": 0.561}, "B2": {"Vzz_1e21_V_per_m2": -1.48, "asymmetry": 0.55, "Vzz_axis": "at 12° to the line to its nearest atom, an H", "isotope": "11B", "quadrupole_coupling_size_MHz": 1.45, "highest_NQR_line_MHz": 0.761}, "B3": {"Vzz_1e21_V_per_m2": -1.46, "asymmetry": 0.55, "Vzz_axis": "at 12° to the line to its nearest atom, an H", "isotope": "11B", "quadrupole_coupling_size_MHz": 1.44, "highest_NQR_line_MHz": 0.753}, "B4": {"Vzz_1e21_V_per_m2": -1.23, "asymmetry": 0.07, "Vzz_axis": "towards a neighbouring H", "isotope": "11B", "quadrupole_coupling_size_MHz": 1.2, "highest_NQR_line_MHz": 0.602}, "B5": {"Vzz_1e21_V_per_m2": -2.06, "asymmetry": 0.29, "Vzz_axis": "at 15° to its shortest bond (to C)", "isotope": "11B", "quadrupole_coupling_size_MHz": 2.02, "highest_NQR_line_MHz": 1.03}}}, "ground_state": {"method": "r²SCAN+rVV10", "program": "dft", "energy_above_hull_meV_per_atom": 2, "magnetic_order": "none"}, "notes_on_the_results": {"notes": ["By Löwdin's projections, B2's p orbital along the axis of Vzz holds 0.98 electrons, and the two across it 0.68 each on average; B3's p orbital along the axis of Vzz holds 0.98 electrons, and the two across it 0.68 each on average; B5's p orbital along the axis of Vzz holds 0.86 electrons, and the two across it 0.62 each on average. These counts move charge from anions to cations, so they compare only between sites with like neighbours, and to about 0.03 electron. In our tests such counts followed large changes of a gradient, but not always those of about 10%.", "Where the asymmetry is near 1, Vzz's sign and axis say little.", "The remaining notes are on the crystal's structure and ground state.", "Its volume ends 6% smaller than in the measured structure from which it began. The calculation leaves out thermal and zero-point expansion."]}, "run_times": {"this_property": ["r²SCAN+rVV10 single point with electric field gradients (60 atoms, 100 k-points): 22 s on 16 vCPUs (Intel Xeon).", "r²SCAN+rVV10 single point (60 atoms, 100 k-points): 37 s on 16 vCPUs (Intel Xeon).", "Together these used 16 vCPU-minutes."]}}